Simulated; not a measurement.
{"material": "Hf₅Ga₃ on AlGaN₂(000-1)", "family": "contacts to nitride semiconductors", "design": {"semiconductor": "AlGaN2", "face": "(000-1)", "contact": "Hf5Ga3"}, "name": "Hf₅Ga₃ on AlGaN₂(000-1)", "semiconductor": "AlGaN2", "semiconductor_face": "(000-1)", "contact": "Hf5Ga3", "contact_structure": "relaxed from COD 1523286", "contact_space_group": "P6_3/mcm", "spin": "none, so any magnetic order is left out", "terminating_element": null, "segregated_element": null, "method": "Periodic cells of alternating semiconductor and contact, each with two interfaces and its own orientation of the contact, which takes the strain. The learned potential PET-MAD chose each cell's endings and arrangement. Our DFT code then relaxed all but the semiconductor's middle in r²SCAN (PAW, 480 eV). A barrier joins r²SCAN's Fermi level to the bulk's HSE06 band edges through the electrostatic potential in that middle, with spin–orbit coupling in the valence edge. It is the named face's, and the interface energy is the mean of that face's and the opposite one's. The interface energy is against the bulk semiconductor and the strained contact, whose strain energy is the learned potential's, at the chemical potentials given, which are in the middle of any range that is left free, and against the pure element for any added atoms. That with no reservoir has each cell at the potentials that favour it least, of those that the two crystals allow with the difference between the two mixed elements held as given. A relaxation has settled once its forces are under 0.12 eV/Å and the next step promises under 0.03 eV, or once they are under 0.35 eV/Å and two steps have gained under 0.03 eV.", "check_against_measurements": {"summary": "This method failed its comparison with measurements on such contacts. Against published electron barriers of 13 contacts on GaN and AlN, it was 1.16 eV off (root mean square), though studies of n-type and p-type layers differ by more than that among themselves. Within one study, the difference between two contacts was 1.00 eV off, which is worse than the 0.42 eV of predicting none. AlGaN₂, BN, most compounds and interface energies are unchecked. That comparison came before the search was made to favour stoichiometric faces, and a rerun of most of its cases was still worse than predicting none. The calculated gaps of GaN and AlN are 3.15 and 5.61 eV, against a measured 3.43 (Liu et al., MRS Proceedings) and 6.02 (Physical Review B 82, 075208, 2010). So these values are this method's, and aren't known to be a real contact's.", "properties": {}}, "notes": ["across this face the ordered alloy is a stack of pure planes, and each face is tried with only three of its four endings, so which parent compound's layer the contact meets, and a surplus of up to a plane, needn't be a preference", "on this polar face the barrier is rough, as the potential's slope in the semiconductor's middle is followed in a straight line to the face", "every interface is clean and at 0 K; the search lets the outer 3 to 4 Å of each crystal mix, which for a reactive metal can take up most or all of the contact, as that may be only 11 Å thick", "the search is short and can miss the lowest arrangement, and the barriers have no image lowering or band bending", "the k-mesh is shifted to leave out the zone's centre, so states at a band's very edge aren't sampled; a negative barrier means that the Fermi level lies in the band, and its size is rough", "VASP supplied the band edges' small steps from the k-mesh to the true extrema, and the spin–orbit shift", "the two mixed elements' chemical potentials differ as the energies of formation of AlN and GaN do, or as nearly as the contact allows", "in choosing the cells, any more or less N than a stoichiometric face has was priced at whichever end of the semiconductor's range of chemical potentials favours it least", "AlGaN₂ is an ordered crystal, which stands for the alloy with equal parts", "the search could add or remove outer atoms, so the element that meets the contact needn't be the one that usually ends this face"], "caution": "Some of these results are doubtful; see the notes after them.", "electron_barrier_eV": 1.81, "hole_barrier_eV": 2.38, "hse06_band_gap_eV": 4.18, "interface_energy_J_per_m2": -0.52, "interface_energy_with_no_reservoir_J_per_m2": 0.24, "values_are": "means over the cells", "cells_without_a_result": 0, "barrier_standard_error_eV": 0.27, "barrier_standard_error_is": "from the 0.27 eV by which such a contact's cells usually scatter", "chemical_potentials_against_the_elements_eV": {"Al": -2.6, "Ga": -0.65, "N": -0.65, "Hf": -0.43}, "cells": [{"contact_face": "(0001)", "contact_strains_percent": [4.5, 4.5], "area_angstrom2": 60.0, "formula": "Al28Ga44Hf28N64", "electron_barrier_eV": 1.81, "hole_barrier_eV": 2.38, "interface_energy_J_per_m2": -0.52, "rough_electron_barrier_at_the_opposite_face_eV": 1.46, "k_mesh": [4, 4, 1], "largest_force_eV_per_angstrom": 0.161, "relaxation_settled": true, "thickest_mixed_layer_angstrom": 1.2, "contact_atoms": 44, "contact_atoms_over_3.6_angstrom_from_the_semiconductors": 24, "structure_from_the_learned_potential": {"lattice_angstrom": [[6.291, 5.448, 0.0], [-7.864, 2.724, 0.0], [-1.115, -2.521, 36.586]], "species": ["Hf", "Ga", "Ga", "Ga", "Hf", "Hf", "Ga", "N", "N", "Hf", "Hf", "Hf", "Hf", "N", "Hf", "N", "N", "N", "N", "Ga", "Ga", "Ga", "N", "Ga", "Ga", "N", "N", "N", "N", "N", "Ga", "Ga", "N", "Al", "Al", "Al", "Al", "Al", "Al", "Al", "N", "N", "N", "N", "N", "N", "N", "Ga", "Ga", "Ga", "Ga", "Ga", "Ga", "Ga", "N", "N", "N", "N", "N", "N", "N", "Al", "Al", "Al", "Al", "Al", "Al", "Al", "N", "N", "N", "N", "N", "N", "N", "Ga", "Ga", "Ga", "Ga", "Ga", "Ga", "Ga", "N", "N", "N", "N", "N", "N", "N", "Al", "Al", "Al", "Al", "Al", "Al", "Al", "N", "N", "N", "N", "N", "N", "N", "Ga", "Ga", "Ga", "Ga", "Ga", "Ga", "Ga", "N", "N", "N", "N", "N", "N", "N", "Al", "Al", "Al", "Al", "Al", "Al", "Al", "N", "N", "N", "N", "N", "N", "N", "Ga", "Ga", "Ga", "Hf", "Hf", "Hf", "Hf", "N", "Hf", "Hf", "Hf", "Hf", "Ga", "Ga", "Ga", "Hf", "Hf", "Ga", "Ga", "Ga", "Hf", "Hf", "Hf", "Hf", "Hf", "Ga", "Ga", "Ga", "Hf", "Hf", "Hf", "Hf", "Hf"], "cartesian_positions_angstrom": [[2.706, 3.017, -13.491], [0.439, 0.901, -13.3], [-3.087, 3.88, -13.401], [1.206, 5.42, -13.362], [3.854, 6.213, -13.22], [-1.649, 6.325, -13.181], [1.335, 2.185, -11.199], [-2.06, 1.296, -11.273], [-1.752, 6.144, -11.148], [-1.474, 3.244, -11.186], [-4.87, 2.514, -11.027], [-3.613, 5.45, -10.868], [1.929, 4.812, -10.721], [0.284, 3.584, -10.067], [5.664, 5.385, -10.613], [-6.549, 3.343, -9.984], [-3.269, 3.609, -10.002], [1.479, 6.475, -9.774], [3.717, 4.306, -9.717], [-6.276, 3.626, -8.063], [0.062, 3.606, -8.109], [-3.176, 3.6, -8.04], [6.295, 5.447, -7.31], [1.552, 6.395, -7.902], [3.203, 3.704, -7.924], [-1.55, 2.764, -7.366], [1.616, 2.719, -7.378], [0.026, 5.384, -7.292], [-4.734, 2.757, -7.285], [-3.16, 5.398, -7.283], [-1.56, 6.303, -7.552], [-1.626, 0.91, -7.592], [3.087, 5.474, -7.176], [-4.721, 2.735, -5.387], [-3.175, 5.42, -5.353], [-1.564, 2.764, -5.387], [0.032, 5.414, -5.357], [0.025, 0.016, -5.333], [1.58, 2.718, -5.432], [3.117, 5.447, -5.298], [-6.286, 3.642, -4.834], [3.138, 3.622, -4.824], [-3.142, 3.621, -4.826], [-1.572, 6.346, -4.884], [-1.566, 0.922, -4.865], [0.015, 3.616, -4.837], [1.555, 6.369, -4.809], [-6.291, 3.632, -2.846], [3.145, 3.632, -2.846], [-3.145, 3.632, -2.846], [-1.573, 6.356, -2.846], [-1.573, 0.908, -2.846], [0.0, 3.632, -2.846], [1.573, 6.356, -2.846], [-4.718, 2.724, -2.178], [-3.145, 5.448, -2.178], [-1.573, 2.724, -2.178], [0.0, 5.448, -2.178], [0.0, 0.0, -2.178], [1.573, 2.724, -2.178], [3.145, 5.448, -2.178], [-4.718, 2.724, -0.286], [-3.145, 5.448, -0.286], [-1.573, 2.724, -0.286], [0.0, 5.448, -0.286], [0.0, 0.0, -0.286], [1.573, 2.724, -0.286], [3.145, 5.448, -0.286], [-6.291, 3.632, 0.286], [3.145, 3.632, 0.286], [-3.145, 3.632, 0.286], [-1.573, 6.356, 0.286], [-1.573, 0.908, 0.286], [0.0, 3.632, 0.286], [1.573, 6.356, 0.286], [-6.291, 3.632, 2.252], [3.145, 3.632, 2.252], [-3.145, 3.632, 2.252], [-1.573, 6.356, 2.252], [-1.573, 0.908, 2.252], [0.0, 3.632, 2.252], [1.573, 6.356, 2.252], [-4.718, 2.724, 2.919], [-3.145, 5.448, 2.919], [-1.573, 2.724, 2.919], [0.0, 5.448, 2.919], [0.0, 0.0, 2.919], [1.573, 2.724, 2.919], [3.145, 5.448, 2.919], [-4.717, 2.722, 4.809], [-3.142, 5.45, 4.808], [-1.569, 2.725, 4.806], [0.001, 5.448, 4.81], [-0.0, -0.001, 4.806], [1.571, 2.726, 4.809], [3.146, 5.45, 4.806], [-6.293, 3.629, 5.384], [3.145, 3.635, 5.384], [-3.142, 3.632, 5.384], [-1.57, 6.358, 5.398], [-1.573, 0.908, 5.394], [-0.002, 3.633, 5.398], [1.573, 6.353, 5.398], [3.144, 3.642, 7.331], [-6.297, 3.627, 7.331], [-3.137, 3.632, 7.331], [-1.573, 0.909, 7.344], [-1.564, 6.362, 7.356], [1.572, 6.347, 7.356], [-0.008, 3.639, 7.356], [-3.153, 5.45, 8.001], [1.576, 2.718, 7.995], [-4.713, 2.732, 7.995], [3.154, 5.448, 8.043], [-7.868, 2.733, 8.042], [-1.579, 2.718, 8.042], [-0.001, 5.45, 8.054], [-3.155, 5.472, 9.859], [1.562, 2.706, 9.851], [-4.691, 2.727, 9.852], [6.256, 5.445, 9.927], [3.159, 5.481, 9.929], [-1.552, 2.698, 9.928], [-0.0, 5.451, 9.959], [-1.61, 6.349, 10.467], [1.583, 6.398, 10.457], [0.03, 3.604, 10.456], [-1.573, 0.911, 10.619], [3.113, 3.622, 10.502], [-6.266, 3.613, 10.491], [-3.138, 3.665, 10.501], [-2.021, 6.614, 12.498], [2.02, 6.603, 12.475], [0.006, 3.104, 12.468], [2.866, 3.715, 12.578], [-6.218, 3.329, 12.559], [-2.926, 3.838, 12.579], [-1.572, 0.907, 12.937], [-4.724, 4.526, 13.791], [0.003, 5.421, 13.894], [-3.247, 5.757, 15.1], [-4.394, 2.609, 15.068], [1.314, 2.46, 15.064], [-1.611, 3.38, 15.137], [2.554, 5.062, 15.148], [-0.994, 7.839, 15.083], [-1.573, 0.87, 16.346], [-0.046, 5.45, 16.527], [0.046, 2.83, 17.797], [2.203, 6.78, 17.805], [-2.301, 6.678, 17.876], [-6.267, 3.205, 17.779], [2.753, 3.774, 17.839], [-2.84, 3.863, 17.833], [-1.606, 0.92, 19.245], [0.007, 5.397, 19.2], [-0.915, 7.832, 20.516], [2.536, 5.022, 20.625], [-1.628, 3.443, 20.612], [-3.167, 5.872, 20.647], [1.223, 2.465, 20.548], [-4.35, 2.561, 20.54], [-1.601, 0.891, 22.159], [-0.002, 5.412, 22.047]]}, "structure_relaxed_in_r2scan": {"lattice_angstrom": [[6.291, 5.448, 0.0], [-7.864, 2.724, 0.0], [-0.881, -2.531, 36.578]], "species": ["Hf", "Ga", "Ga", "Ga", "Hf", "Hf", "Ga", "N", "N", "Hf", "Hf", "Hf", "Hf", "N", "Hf", "N", "N", "N", "N", "Ga", "Ga", "Ga", "N", "Ga", "Ga", "N", "N", "N", "N", "N", "Ga", "Ga", "N", "Al", "Al", "Al", "Al", "Al", "Al", "Al", "N", "N", "N", "N", "N", "N", "N", "Ga", "Ga", "Ga", "Ga", "Ga", "Ga", "Ga", "N", "N", "N", "N", "N", "N", "N", "Al", "Al", "Al", "Al", "Al", "Al", "Al", "N", "N", "N", "N", "N", "N", "N", "Ga", "Ga", "Ga", "Ga", "Ga", "Ga", "Ga", "N", "N", "N", "N", "N", "N", "N", "Al", "Al", "Al", "Al", "Al", "Al", "Al", "N", "N", "N", "N", "N", "N", "N", "Ga", "Ga", "Ga", "Ga", "Ga", "Ga", "Ga", "N", "N", "N", "N", "N", "N", "N", "Al", "Al", "Al", "Al", "Al", "Al", "Al", "N", "N", "N", "N", "N", "N", "N", "Ga", "Ga", "Ga", "Hf", "Hf", "Hf", "Hf", "N", "Hf", "Hf", "Hf", "Hf", "Ga", "Ga", "Ga", "Hf", "Hf", "Ga", "Ga", "Ga", "Hf", "Hf", "Hf", "Hf", "Hf", "Ga", "Ga", "Ga", "Hf", "Hf", "Hf", "Hf", "Hf"], "cartesian_positions_angstrom": [[2.49, 3.026, -13.518], [0.251, 0.974, -13.352], [-3.27, 3.926, -13.406], [0.984, 5.434, -13.364], [3.643, 6.209, -13.286], [-1.806, 6.35, -13.211], [1.206, 2.13, -11.218], [-2.169, 1.344, -11.43], [-1.896, 6.246, -11.175], [-1.602, 3.256, -11.16], [-4.953, 2.531, -10.959], [-3.725, 5.471, -10.894], [1.73, 4.788, -10.749], [0.156, 3.558, -10.055], [5.502, 5.482, -10.573], [-6.638, 3.34, -9.97], [-3.346, 3.629, -9.994], [1.408, 6.458, -9.766], [3.437, 4.207, -9.756], [-6.324, 3.61, -8.035], [0.011, 3.587, -8.073], [-3.17, 3.605, -8.017], [6.312, 5.455, -7.214], [1.58, 6.383, -7.892], [3.169, 3.739, -7.903], [-1.574, 2.75, -7.333], [1.597, 2.719, -7.36], [0.021, 5.387, -7.28], [-4.742, 2.762, -7.285], [-3.162, 5.428, -7.293], [-1.552, 6.349, -7.567], [-1.591, 0.905, -8.091], [3.142, 5.515, -7.193], [-4.73, 2.735, -5.396], [-3.172, 5.424, -5.366], [-1.572, 2.726, -5.43], [0.025, 5.414, -5.364], [0.002, 0.028, -5.34], [1.573, 2.72, -5.434], [3.153, 5.472, -5.351], [-6.286, 3.648, -4.799], [3.139, 3.632, -4.814], [-3.147, 3.621, -4.812], [-1.575, 6.343, -4.831], [-1.566, 0.926, -4.786], [0.007, 3.613, -4.816], [1.562, 6.366, -4.797], [-6.291, 3.632, -2.846], [3.145, 3.632, -2.846], [-3.145, 3.632, -2.846], [-1.573, 6.356, -2.846], [-1.573, 0.908, -2.846], [0.0, 3.632, -2.846], [1.573, 6.356, -2.846], [-4.718, 2.724, -2.178], [-3.145, 5.448, -2.178], [-1.573, 2.724, -2.178], [0.0, 5.448, -2.178], [0.0, 0.0, -2.178], [1.573, 2.724, -2.178], [3.145, 5.448, -2.178], [-4.718, 2.724, -0.286], [-3.145, 5.448, -0.286], [-1.573, 2.724, -0.286], [0.0, 5.448, -0.286], [0.0, 0.0, -0.286], [1.573, 2.724, -0.286], [3.145, 5.448, -0.286], [-6.291, 3.632, 0.286], [3.145, 3.632, 0.286], [-3.145, 3.632, 0.286], [-1.573, 6.356, 0.286], [-1.573, 0.908, 0.286], [0.0, 3.632, 0.286], [1.573, 6.356, 0.286], [-6.291, 3.632, 2.252], [3.145, 3.632, 2.252], [-3.145, 3.632, 2.252], [-1.573, 6.356, 2.252], [-1.573, 0.908, 2.252], [0.0, 3.632, 2.252], [1.573, 6.356, 2.252], [-4.718, 2.724, 2.919], [-3.145, 5.448, 2.919], [-1.573, 2.724, 2.919], [0.0, 5.448, 2.919], [0.0, 0.0, 2.919], [1.573, 2.724, 2.919], [3.145, 5.448, 2.919], [-4.718, 2.72, 4.815], [-3.143, 5.45, 4.814], [-1.57, 2.724, 4.813], [-0.0, 5.448, 4.819], [-0.002, -0.002, 4.813], [1.569, 2.725, 4.814], [3.144, 5.45, 4.813], [-6.293, 3.63, 5.376], [3.144, 3.635, 5.376], [-3.143, 3.632, 5.376], [-1.571, 6.358, 5.394], [-1.573, 0.908, 5.385], [-0.003, 3.633, 5.394], [1.573, 6.353, 5.395], [3.143, 3.641, 7.332], [-6.297, 3.626, 7.332], [-3.138, 3.63, 7.332], [-1.574, 0.908, 7.35], [-1.564, 6.362, 7.366], [1.573, 6.344, 7.368], [-0.011, 3.637, 7.366], [-3.155, 5.447, 7.982], [1.579, 2.716, 7.98], [-4.715, 2.733, 7.981], [3.155, 5.442, 8.025], [-7.864, 2.735, 8.023], [-1.583, 2.718, 8.023], [-0.001, 5.448, 8.04], [-3.157, 5.472, 9.855], [1.556, 2.701, 9.853], [-4.693, 2.719, 9.855], [6.244, 5.458, 9.934], [3.177, 5.483, 9.938], [-1.559, 2.68, 9.934], [-0.001, 5.447, 9.968], [-1.614, 6.353, 10.425], [1.588, 6.392, 10.419], [0.024, 3.597, 10.421], [-1.571, 0.909, 10.566], [3.116, 3.617, 10.488], [-6.267, 3.614, 10.484], [-3.143, 3.662, 10.484], [-2.044, 6.636, 12.424], [2.031, 6.589, 12.426], [-0.024, 3.093, 12.418], [2.804, 3.728, 12.545], [-6.209, 3.306, 12.543], [-2.942, 3.859, 12.545], [-1.578, 0.904, 13.133], [-4.737, 4.541, 13.699], [-0.03, 5.43, 13.802], [-3.232, 5.82, 15.078], [-4.361, 2.566, 15.079], [1.258, 2.472, 15.062], [-1.62, 3.4, 15.138], [2.554, 5.073, 15.126], [-0.975, 7.84, 15.106], [-1.573, 0.89, 16.337], [-0.002, 5.455, 16.47], [0.057, 2.848, 17.796], [2.206, 6.814, 17.803], [-2.287, 6.681, 17.829], [-6.264, 3.224, 17.798], [2.769, 3.804, 17.818], [-2.829, 3.876, 17.831], [-1.583, 0.92, 19.222], [-0.004, 5.426, 19.177], [-0.9, 7.82, 20.52], [2.525, 5.028, 20.591], [-1.634, 3.472, 20.586], [-3.168, 5.892, 20.578], [1.207, 2.483, 20.519], [-4.339, 2.54, 20.514], [-1.564, 0.928, 22.107], [0.05, 5.434, 22.06]]}}], "notes_on_the_results": {"notes": ["a negative interface energy may mean that the two crystals gain by reacting, or may come from where a free chemical potential was put in its range. The barrier is that of the arrangements found, and another search could give a different one", "the search could add or remove atoms at the chemical potentials given, as if from a reservoir, and the interface energy includes what that gained; had the two crystals been their only source, with pure elements left over or the alloy's proportions shifted, the same cells would give 0.24 J/m², or less if those elements reacted in turn"]}, "run_times": ["structure search with the learned potential PET-MAD (164 atoms): 859 s on 16 vCPUs (AMD EPYC).", "r²SCAN relaxation in our DFT code (164 atoms): 337 s on 16 vCPUs (AMD EPYC).", "r²SCAN single point in our DFT code (164 atoms): 1,515 s on 16 vCPUs (AMD EPYC)."]}